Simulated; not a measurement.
{"material": "V₂Ga₅ on AlSb(110)", "family": "metallic compounds on III–V and II–VI semiconductors", "design": {"semiconductor": "AlSb", "face": "(110)", "contact": "V2Ga5"}, "name": "V₂Ga₅ on AlSb(110)", "semiconductor": "AlSb", "semiconductor_face": "(110)", "contact": "V2Ga5", "contact_structure": "relaxed from COD 9008112", "contact_space_group": "P4/mbm", "spin": "none, so any magnetic order is left out", "terminating_element": null, "segregated_element": null, "method": "Periodic cells of alternating semiconductor and contact, each with two interfaces and its own orientation of the contact, which takes the strain. The learned potential PET-MAD chose each cell's endings and arrangement. Our DFT code then relaxed all but the semiconductor's middle in r²SCAN (PAW, 480 eV). A barrier joins r²SCAN's Fermi level to the bulk's HSE06 band edges through the electrostatic potential in that middle, with spin–orbit coupling in the valence edge. It and the interface energy are means of the cell's two interfaces. The interface energy is against the bulk semiconductor and the strained contact, whose strain energy is the learned potential's, at the chemical potentials given, which are in the middle of any range that is left free, and against the pure element for any added atoms. That with no reservoir has each cell at the potentials that favour it least, of those that the two crystals allow. A relaxation has settled once its forces are under 0.12 eV/Å and the next step promises under 0.03 eV, or once they are under 0.35 eV/Å and two steps have gained under 0.03 eV.", "check_against_measurements": {"summary": "This method failed its comparison with measurements on such contacts. Against 47 published barriers of cleanly laid contacts on III–V crystals, nearly all pure metals and two on an antimony-covered face, it was 0.30 eV off (root mean square), and 0.19 eV too low on average. The difference between two contacts on one crystal was 0.22 eV off, which is worse than the 0.17 eV of predicting none, though the difference between two semiconductors under one metal did beat that. These compounds, the ordered alloys and interface energies are unchecked. So these values are this method's, and aren't known to be a real contact's.", "properties": {}}, "notes": ["with one cell, the barrier is that of the arrangement found, and another search could give a different one", "every interface is clean and at 0 K; the search lets the outer 3 to 4 Å of each crystal mix, which for a reactive metal can take up most or all of the contact, as that may be only 11 Å thick", "the search is short and can miss the lowest arrangement, and the barriers have no image lowering or band bending", "the k-mesh is shifted to leave out the zone's centre, so states at a band's very edge aren't sampled; a negative barrier means that the Fermi level lies in the band, and its size is rough", "VASP supplied the band edges' small steps from the k-mesh to the true extrema, and the spin–orbit shift"], "electron_barrier_eV": 0.96, "hole_barrier_eV": 0.61, "hse06_band_gap_eV": 1.57, "interface_energy_J_per_m2": 1.53, "interface_energy_with_no_reservoir_J_per_m2": 1.69, "values_are": "means over the cells", "cells_without_a_result": 0, "barrier_standard_error_eV": 0.14, "barrier_standard_error_is": "from the 0.14 eV by which such a contact's cells usually scatter", "chemical_potentials_against_the_elements_eV": {"Al": -0.27, "Sb": -0.27, "V": -0.47, "Ga": -0.19}, "cells": [{"contact_face": "(100)", "contact_strains_percent": [-1.9, -6.9], "area_angstrom2": 108.0, "formula": "Al49Ga110Sb48V40", "electron_barrier_eV": 0.96, "hole_barrier_eV": 0.61, "interface_energy_J_per_m2": 1.53, "rough_electron_barriers_at_the_semiconductors_upper_and_lower_faces_from_the_field_in_its_middle_eV": [0.86, 1.07], "k_mesh": [4, 2, 1], "largest_force_eV_per_angstrom": 0.064, "relaxation_settled": true, "thickest_mixed_layer_angstrom": 0.1, "contact_atoms": 150, "contact_atoms_over_3.6_angstrom_from_the_semiconductors": 125, "structure_from_the_learned_potential": {"lattice_angstrom": [[8.74, 0.0, 0.0], [0.0, 12.361, 0.0], [1.244, 4.168, 47.517]], "species": ["Ga", "Ga", "Ga", "Ga", "Ga", "Ga", "Ga", "Ga", "Ga", "Ga", "V", "V", "V", "V", "V", "Ga", "Ga", "Ga", "Ga", "Ga", "Ga", "Ga", "Ga", "Ga", "Ga", "Ga", "Ga", "Ga", "Ga", "Al", "Sb", "Al", "Al", "Sb", "Al", "Sb", "Sb", "Sb", "Al", "Sb", "Sb", "Sb", "Al", "Al", "Al", "Al", "Al", "Sb", "Al", "Sb", "Al", "Sb", "Sb", "Al", "Al", "Al", "Al", "Sb", "Sb", "Sb", "Sb", "Al", "Al", "Al", "Al", "Sb", "Sb", "Sb", "Sb", "Al", "Al", "Al", "Al", "Sb", "Sb", "Sb", "Sb", "Al", "Al", "Al", "Al", "Sb", "Sb", "Sb", "Sb", "Al", "Al", "Al", "Al", "Sb", "Sb", "Sb", "Sb", "Al", "Al", "Al", "Al", "Sb", "Sb", "Sb", "Sb", "Al", "Sb", "Al", "Sb", "Sb", "Sb", "Al", "Al", "Sb", "Sb", "Al", "Al", "Al", "Al", "Sb", "Sb", "Al", "Sb", "Sb", "Al", "Sb", "Sb", "Al", "Al", "Ga", "Ga", "Ga", "Al", "Ga", "Ga", "Ga", "Ga", "Ga", "Ga", "Ga", "Ga", "V", "V", "V", "V", "V", "Ga", "Ga", "Ga", "Ga", "Ga", "Ga", "Ga", "Ga", "Ga", "Ga", "V", "V", "V", "V", "V", "Ga", "Ga", "Ga", "Ga", "Ga", "Ga", "Ga", "Ga", "Ga", "Ga", "Ga", "Ga", "Ga", "Ga", "Ga", "V", "V", "V", "V", "V", "Ga", "Ga", "Ga", "Ga", "Ga", "Ga", "Ga", "Ga", "Ga", "Ga", "V", "V", "V", "V", "V", "Ga", "Ga", "Ga", "Ga", "Ga", "Ga", "Ga", "Ga", "Ga", "Ga", "Ga", "Ga", "Ga", "Ga", "Ga", "V", "V", "V", "V", "V", "Ga", "Ga", "Ga", "Ga", "Ga", "Ga", "Ga", "Ga", "Ga", "Ga", "V", "V", "V", "V", "V", "Ga", "Ga", "Ga", "Ga", "Ga", "Ga", "Ga", "Ga", "Ga", "Ga", "Ga", "Ga", "Ga", "Ga", "Ga", "V", "V", "V", "V", "V"], "cartesian_positions_angstrom": [[4.015, 6.959, -17.474], [4.04, 2.001, -17.275], [4.078, 11.853, -17.161], [4.132, 4.487, -16.982], [8.397, 4.472, -16.709], [8.386, 1.992, -16.686], [8.385, 11.87, -16.681], [4.245, 9.387, -16.673], [8.371, 9.397, -16.693], [8.389, 6.947, -16.555], [1.936, 8.202, -16.576], [1.936, 5.712, -16.421], [1.952, 10.642, -16.352], [1.945, 3.271, -16.317], [1.929, 0.775, -16.304], [5.973, 1.773, -15.307], [5.787, 7.236, -15.228], [6.183, 4.603, -15.169], [6.143, 11.429, -15.165], [3.294, 7.233, -14.67], [3.529, 1.985, -14.474], [3.467, 11.562, -14.426], [3.368, 4.582, -14.318], [1.255, 9.14, -14.262], [0.719, 11.74, -14.245], [0.645, 4.824, -14.204], [0.898, 2.095, -14.199], [7.383, 9.52, -13.976], [7.388, 3.088, -13.611], [4.242, 6.055, -12.326], [6.555, 7.554, -12.189], [4.336, 12.369, -12.163], [0.06, 6.062, -12.061], [2.111, 7.794, -12.008], [0.093, 0.03, -11.889], [2.254, 1.637, -11.806], [6.586, 1.47, -11.727], [4.429, 10.797, -9.938], [6.542, 9.147, -9.939], [4.368, 4.739, -9.898], [8.733, 10.703, -9.837], [8.704, 4.64, -9.801], [2.239, 9.291, -9.804], [2.203, 3.216, -9.703], [6.498, 3.128, -9.682], [4.374, 12.311, -7.687], [8.732, 12.324, -7.671], [6.557, 7.738, -7.659], [4.386, 6.188, -7.65], [2.191, 1.516, -7.645], [8.74, 6.204, -7.634], [2.206, 7.723, -7.644], [6.544, 1.51, -7.586], [2.185, 3.09, -5.463], [2.185, 9.27, -5.463], [6.555, 3.09, -5.463], [6.555, 9.27, -5.463], [0.0, 10.816, -5.463], [0.0, 4.635, -5.463], [4.37, 10.816, -5.463], [4.37, 4.635, -5.463], [4.37, 6.18, -3.278], [4.37, 0.0, -3.278], [0.0, 6.18, -3.278], [0.0, 0.0, -3.278], [2.185, 1.545, -3.278], [2.185, 7.725, -3.278], [6.555, 1.545, -3.278], [6.555, 7.725, -3.278], [6.555, 9.27, -1.092], [6.555, 3.09, -1.092], [2.185, 9.27, -1.092], [2.185, 3.09, -1.092], [4.37, 4.635, -1.092], [4.37, 10.816, -1.092], [0.0, 4.635, -1.092], [0.0, 10.816, -1.092], [0.0, 0.0, 1.092], [0.0, 6.18, 1.092], [4.37, 0.0, 1.092], [4.37, 6.18, 1.092], [6.555, 7.725, 1.092], [6.555, 1.545, 1.092], [2.185, 7.725, 1.092], [2.185, 1.545, 1.092], [2.185, 3.09, 3.278], [2.185, 9.27, 3.278], [6.555, 3.09, 3.278], [6.555, 9.27, 3.278], [0.0, 10.816, 3.278], [0.0, 4.635, 3.278], [4.37, 10.816, 3.278], [4.37, 4.635, 3.278], [4.37, 6.18, 5.463], [4.37, 0.0, 5.463], [0.0, 6.18, 5.463], [0.0, 0.0, 5.463], [2.185, 1.545, 5.463], [2.185, 7.725, 5.463], [6.555, 1.545, 5.463], [6.555, 7.725, 5.463], [6.544, 9.339, 7.583], [4.335, 4.584, 7.616], [6.556, 3.107, 7.616], [0.03, 4.604, 7.635], [0.042, 10.816, 7.657], [4.325, 10.845, 7.666], [2.172, 3.025, 7.696], [2.195, 9.22, 7.703], [6.563, 7.591, 9.589], [6.522, 1.471, 9.736], [4.364, 6.138, 9.759], [0.04, 6.175, 9.778], [0.034, 0.058, 9.802], [4.237, 0.088, 9.821], [2.208, 7.702, 9.978], [2.126, 1.71, 10.06], [6.572, 9.199, 11.622], [4.384, 10.702, 11.805], [0.021, 10.707, 11.843], [6.735, 2.937, 11.897], [4.439, 4.62, 12.012], [8.658, 4.79, 12.064], [2.199, 9.201, 12.287], [2.118, 3.262, 12.46], [1.168, 1.178, 13.914], [6.364, 8.52, 13.97], [7.114, 1.386, 14.026], [7.36, 11.113, 14.061], [7.409, 5.978, 14.14], [5.827, 3.632, 14.244], [4.666, 6.248, 14.255], [4.709, 11.426, 14.332], [2.045, 8.707, 14.833], [2.257, 11.468, 15.05], [2.106, 3.522, 15.111], [2.298, 6.104, 15.093], [6.309, 12.358, 16.143], [6.319, 7.35, 16.143], [6.324, 9.885, 16.173], [6.3, 4.935, 16.28], [6.276, 2.418, 16.37], [8.622, 1.236, 16.373], [8.562, 8.637, 16.331], [3.982, 1.205, 16.409], [8.525, 3.683, 16.49], [8.588, 11.12, 16.482], [8.603, 6.154, 16.515], [4.125, 8.661, 16.62], [4.159, 3.661, 16.982], [4.19, 6.181, 17.105], [4.213, 11.13, 17.128], [1.953, 9.875, 17.363], [1.953, 7.426, 17.391], [1.953, 4.921, 17.478], [1.942, 2.468, 17.48], [1.953, 12.342, 17.527], [6.489, 8.637, 18.496], [6.544, 11.099, 18.522], [6.433, 1.198, 18.575], [6.519, 3.682, 18.604], [6.522, 6.171, 18.565], [0.343, 8.641, 19.0], [0.385, 11.102, 19.092], [0.333, 1.223, 19.069], [0.362, 3.696, 19.098], [0.398, 6.175, 19.103], [2.99, 8.639, 19.544], [2.97, 11.107, 19.628], [3.015, 1.222, 19.58], [2.96, 3.69, 19.636], [2.992, 6.171, 19.608], [7.547, 9.866, 20.708], [7.533, 12.341, 20.725], [7.549, 2.453, 20.762], [7.546, 4.933, 20.751], [7.543, 7.406, 20.709], [5.274, 8.634, 20.976], [5.291, 11.105, 21.038], [5.277, 1.217, 21.027], [5.286, 3.691, 21.049], [5.291, 6.164, 21.049], [0.936, 8.634, 21.626], [0.91, 11.105, 21.719], [0.927, 1.214, 21.683], [0.921, 3.69, 21.712], [0.915, 6.165, 21.723], [3.177, 9.868, 21.984], [3.172, 12.344, 22.01], [3.174, 2.455, 22.01], [3.176, 4.931, 22.014], [3.174, 7.402, 21.995], [7.339, 8.633, 23.082], [7.331, 11.101, 23.091], [7.332, 1.213, 23.099], [7.332, 3.69, 23.109], [7.334, 6.166, 23.103], [4.754, 8.632, 23.629], [4.745, 11.101, 23.641], [4.746, 1.215, 23.645], [4.746, 3.69, 23.653], [4.742, 6.163, 23.656], [2.164, 8.63, 24.181], [2.165, 11.1, 24.18], [2.16, 1.217, 24.183], [2.167, 3.691, 24.196], [2.16, 6.163, 24.196], [6.328, 9.865, 25.27], [6.325, 12.341, 25.273], [6.328, 2.452, 25.271], [6.326, 4.927, 25.288], [6.329, 7.399, 25.274], [8.584, 8.629, 25.596], [8.585, 11.102, 25.573], [8.576, 1.217, 25.592], [8.589, 3.688, 25.589], [8.586, 6.159, 25.601], [4.219, 8.632, 26.265], [4.21, 11.103, 26.243], [4.218, 1.215, 26.258], [4.216, 3.689, 26.267], [4.216, 6.162, 26.274], [1.958, 9.864, 26.555], [1.948, 12.339, 26.53], [1.968, 2.453, 26.559], [1.967, 4.926, 26.581], [1.968, 7.396, 26.577], [6.534, 8.628, 27.673], [6.527, 11.1, 27.639], [6.482, 1.208, 27.694], [6.539, 3.675, 27.647], [6.499, 6.156, 27.678], [0.392, 8.631, 28.21], [0.384, 11.098, 28.21], [0.396, 1.204, 28.188], [0.405, 3.679, 28.203], [0.38, 6.157, 28.206], [2.98, 8.63, 28.791], [2.952, 11.108, 28.713], [3.034, 1.242, 28.728], [2.974, 3.699, 28.81], [2.973, 6.164, 28.807], [7.533, 9.868, 29.828], [7.543, 12.322, 29.811], [7.524, 2.448, 29.74], [7.525, 4.9, 29.806], [7.522, 7.39, 29.799]]}, "structure_relaxed_in_r2scan": {"lattice_angstrom": [[8.74, 0.0, 0.0], [0.0, 12.361, 0.0], [1.188, 4.219, 47.632]], "species": ["Ga", "Ga", "Ga", "Ga", "Ga", "Ga", "Ga", "Ga", "Ga", "Ga", "V", "V", "V", "V", "V", "Ga", "Ga", "Ga", "Ga", "Ga", "Ga", "Ga", "Ga", "Ga", "Ga", "Ga", "Ga", "Ga", "Ga", "Al", "Sb", "Al", "Al", "Sb", "Al", "Sb", "Sb", "Sb", "Al", "Sb", "Sb", "Sb", "Al", "Al", "Al", "Al", "Al", "Sb", "Al", "Sb", "Al", "Sb", "Sb", "Al", "Al", "Al", "Al", "Sb", "Sb", "Sb", "Sb", "Al", "Al", "Al", "Al", "Sb", "Sb", "Sb", "Sb", "Al", "Al", "Al", "Al", "Sb", "Sb", "Sb", "Sb", "Al", "Al", "Al", "Al", "Sb", "Sb", "Sb", "Sb", "Al", "Al", "Al", "Al", "Sb", "Sb", "Sb", "Sb", "Al", "Al", "Al", "Al", "Sb", "Sb", "Sb", "Sb", "Al", "Sb", "Al", "Sb", "Sb", "Sb", "Al", "Al", "Sb", "Sb", "Al", "Al", "Al", "Al", "Sb", "Sb", "Al", "Sb", "Sb", "Al", "Sb", "Sb", "Al", "Al", "Ga", "Ga", "Ga", "Al", "Ga", "Ga", "Ga", "Ga", "Ga", "Ga", "Ga", "Ga", "V", "V", "V", "V", "V", "Ga", "Ga", "Ga", "Ga", "Ga", "Ga", "Ga", "Ga", "Ga", "Ga", "V", "V", "V", "V", "V", "Ga", "Ga", "Ga", "Ga", "Ga", "Ga", "Ga", "Ga", "Ga", "Ga", "Ga", "Ga", "Ga", "Ga", "Ga", "V", "V", "V", "V", "V", "Ga", "Ga", "Ga", "Ga", "Ga", "Ga", "Ga", "Ga", "Ga", "Ga", "V", "V", "V", "V", "V", "Ga", "Ga", "Ga", "Ga", "Ga", "Ga", "Ga", "Ga", "Ga", "Ga", "Ga", "Ga", "Ga", "Ga", "Ga", "V", "V", "V", "V", "V", "Ga", "Ga", "Ga", "Ga", "Ga", "Ga", "Ga", "Ga", "Ga", "Ga", "V", "V", "V", "V", "V", "Ga", "Ga", "Ga", "Ga", "Ga", "Ga", "Ga", "Ga", "Ga", "Ga", "Ga", "Ga", "Ga", "Ga", "Ga", "V", "V", "V", "V", "V"], "cartesian_positions_angstrom": [[4.016, 6.894, -17.626], [4.057, 1.965, -17.312], [4.117, 11.804, -17.156], [4.162, 4.454, -16.987], [8.406, 4.438, -16.66], [8.442, 1.95, -16.718], [8.406, 11.818, -16.716], [4.245, 9.335, -16.839], [8.38, 9.356, -16.698], [8.436, 6.909, -16.72], [1.957, 8.158, -16.641], [1.966, 5.71, -16.442], [1.98, 10.585, -16.343], [1.98, 3.243, -16.28], [1.972, 0.729, -16.32], [6.011, 1.748, -15.361], [5.726, 7.197, -15.414], [6.159, 4.539, -15.214], [6.169, 11.457, -15.276], [3.267, 7.206, -14.704], [3.529, 1.943, -14.475], [3.53, 11.519, -14.443], [3.492, 4.564, -14.325], [1.281, 9.154, -14.268], [0.696, 11.712, -14.27], [0.729, 4.717, -14.214], [0.909, 2.015, -14.204], [7.372, 9.528, -14.047], [7.399, 3.052, -13.646], [4.228, 6.058, -12.302], [6.528, 7.588, -12.191], [4.267, 12.34, -12.143], [0.049, 6.061, -12.146], [2.092, 7.821, -12.022], [0.048, 0.021, -11.916], [2.206, 1.614, -11.752], [6.534, 1.464, -11.744], [4.432, 10.791, -9.916], [6.552, 9.135, -9.924], [4.362, 4.738, -9.886], [8.717, 10.721, -9.831], [8.69, 4.677, -9.833], [2.228, 9.312, -9.794], [2.179, 3.239, -9.692], [6.505, 3.13, -9.706], [4.376, 12.324, -7.688], [8.726, 12.337, -7.672], [6.546, 7.734, -7.644], [4.375, 6.196, -7.649], [2.186, 1.523, -7.64], [8.726, 6.202, -7.645], [2.188, 7.724, -7.644], [6.542, 1.528, -7.592], [2.185, 3.09, -5.463], [2.185, 9.27, -5.463], [6.555, 3.09, -5.463], [6.555, 9.27, -5.463], [0.0, 10.816, -5.463], [0.0, 4.635, -5.463], [4.37, 10.816, -5.463], [4.37, 4.635, -5.463], [4.37, 6.18, -3.278], [4.37, 0.0, -3.278], [0.0, 6.18, -3.278], [0.0, 0.0, -3.278], [2.185, 1.545, -3.278], [2.185, 7.725, -3.278], [6.555, 1.545, -3.278], [6.555, 7.725, -3.278], [6.555, 9.27, -1.092], [6.555, 3.09, -1.092], [2.185, 9.27, -1.092], [2.185, 3.09, -1.092], [4.37, 4.635, -1.092], [4.37, 10.816, -1.092], [0.0, 4.635, -1.092], [0.0, 10.816, -1.092], [0.0, 0.0, 1.092], [0.0, 6.18, 1.092], [4.37, 0.0, 1.092], [4.37, 6.18, 1.092], [6.555, 7.725, 1.092], [6.555, 1.545, 1.092], [2.185, 7.725, 1.092], [2.185, 1.545, 1.092], [2.185, 3.09, 3.278], [2.185, 9.27, 3.278], [6.555, 3.09, 3.278], [6.555, 9.27, 3.278], [0.0, 10.816, 3.278], [0.0, 4.635, 3.278], [4.37, 10.816, 3.278], [4.37, 4.635, 3.278], [4.37, 6.18, 5.463], [4.37, 0.0, 5.463], [0.0, 6.18, 5.463], [0.0, 0.0, 5.463], [2.185, 1.545, 5.463], [2.185, 7.725, 5.463], [6.555, 1.545, 5.463], [6.555, 7.725, 5.463], [6.555, 9.326, 7.594], [4.337, 4.602, 7.616], [6.554, 3.118, 7.606], [0.029, 4.605, 7.626], [0.047, 10.813, 7.65], [4.324, 10.824, 7.647], [2.178, 3.042, 7.695], [2.193, 9.208, 7.71], [6.588, 7.592, 9.601], [6.524, 1.454, 9.671], [4.378, 6.162, 9.762], [0.049, 6.135, 9.8], [0.05, 0.069, 9.785], [4.244, 0.071, 9.79], [2.2, 7.706, 9.994], [2.141, 1.718, 10.054], [6.598, 9.218, 11.623], [4.392, 10.709, 11.788], [0.022, 10.769, 11.851], [6.69, 2.835, 11.879], [4.464, 4.563, 11.953], [8.618, 4.702, 12.066], [2.183, 9.215, 12.303], [2.133, 3.211, 12.5], [1.684, 1.218, 14.463], [6.411, 8.471, 13.932], [6.721, 1.364, 13.976], [7.322, 11.132, 14.023], [7.422, 5.968, 14.133], [5.7, 3.717, 14.288], [4.724, 6.249, 14.218], [4.713, 11.519, 14.288], [2.052, 8.661, 14.843], [2.41, 11.237, 15.136], [2.276, 3.642, 15.119], [2.41, 6.138, 15.091], [6.314, 12.377, 16.085], [6.334, 7.383, 16.127], [6.315, 9.882, 16.161], [6.303, 4.936, 16.313], [6.278, 2.464, 16.358], [8.566, 1.249, 16.302], [8.532, 8.65, 16.376], [4.016, 1.208, 16.45], [8.524, 3.699, 16.503], [8.549, 11.14, 16.485], [8.58, 6.161, 16.516], [4.144, 8.665, 16.73], [4.191, 3.647, 17.152], [4.219, 6.184, 17.154], [4.249, 11.153, 17.22], [1.922, 9.892, 17.315], [1.943, 7.423, 17.311], [1.962, 4.924, 17.445], [1.925, 2.448, 17.362], [1.937, 12.363, 17.468], [6.396, 8.643, 18.53], [6.533, 11.105, 18.524], [6.44, 1.203, 18.559], [6.488, 3.686, 18.633], [6.529, 6.183, 18.58], [0.372, 8.646, 19.017], [0.43, 11.114, 19.114], [0.319, 1.235, 19.027], [0.428, 3.696, 19.127], [0.435, 6.177, 19.119], [3.071, 8.644, 19.505], [3.028, 11.119, 19.594], [2.961, 1.228, 19.585], [3.03, 3.691, 19.611], [3.031, 6.176, 19.61], [7.568, 9.876, 20.726], [7.534, 12.344, 20.708], [7.576, 2.461, 20.759], [7.563, 4.932, 20.765], [7.573, 7.412, 20.72], [5.292, 8.637, 20.964], [5.324, 11.108, 21.078], [5.311, 1.224, 21.06], [5.311, 3.7, 21.054], [5.332, 6.174, 21.107], [0.96, 8.641, 21.65], [0.912, 11.109, 21.786], [0.931, 1.218, 21.714], [0.932, 3.694, 21.771], [0.921, 6.176, 21.784], [3.195, 9.88, 21.983], [3.196, 12.346, 22.003], [3.196, 2.457, 21.989], [3.192, 4.937, 22.025], [3.19, 7.399, 22.0], [7.404, 8.638, 23.127], [7.402, 11.107, 23.144], [7.392, 1.218, 23.138], [7.396, 3.698, 23.153], [7.387, 6.173, 23.162], [4.78, 8.638, 23.613], [4.734, 11.107, 23.689], [4.758, 1.221, 23.652], [4.753, 3.698, 23.657], [4.718, 6.17, 23.718], [2.109, 8.634, 24.19], [2.084, 11.104, 24.192], [2.102, 1.226, 24.186], [2.098, 3.699, 24.207], [2.084, 6.17, 24.226], [6.294, 9.862, 25.336], [6.286, 12.351, 25.345], [6.305, 2.464, 25.317], [6.286, 4.927, 25.375], [6.302, 7.408, 25.338], [8.589, 8.631, 25.584], [8.566, 11.106, 25.569], [8.58, 1.228, 25.565], [8.587, 3.697, 25.587], [8.56, 6.165, 25.641], [4.153, 8.636, 26.195], [4.19, 11.104, 26.333], [4.17, 1.221, 26.236], [4.164, 3.699, 26.239], [4.192, 6.171, 26.376], [1.943, 9.868, 26.632], [1.926, 12.346, 26.58], [1.984, 2.464, 26.66], [1.94, 4.932, 26.653], [1.96, 7.403, 26.678], [6.575, 8.629, 27.708], [6.439, 11.101, 27.716], [6.505, 1.219, 27.7], [6.532, 3.688, 27.696], [6.409, 6.167, 27.789], [0.375, 8.639, 28.299], [0.321, 11.106, 28.223], [0.385, 1.209, 28.238], [0.374, 3.683, 28.274], [0.349, 6.16, 28.28], [2.91, 8.638, 28.918], [2.976, 11.112, 28.746], [3.011, 1.255, 28.806], [2.911, 3.709, 28.928], [3.035, 6.175, 28.877], [7.514, 9.873, 29.912], [7.518, 12.354, 29.87], [7.469, 2.441, 29.753], [7.494, 4.9, 29.904], [7.489, 7.395, 29.896]]}}], "notes_on_the_results": {"notes": ["the search could add or remove atoms at the chemical potentials given, as if from a reservoir, and the interface energy includes what that gained; had the two crystals been their only source, with pure elements left over, the same cells would give 1.69 J/m², or less if those elements reacted in turn"]}, "run_times": ["structure search with the learned potential PET-MAD (247 atoms): 1,578 s on 16 vCPUs (AMD EPYC).", "r²SCAN relaxation in our DFT code (247 atoms): 584 s on 60 vCPUs (AMD EPYC).", "r²SCAN single point in our DFT code (247 atoms): 728 s on 60 vCPUs (AMD EPYC)."]}